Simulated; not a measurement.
{"formula": "Ni4Pt2Ge", "space_group": "P1", "property": "Bader charges", "method": {"name": "r²SCAN, with Bader's analysis of the density", "program": "our DFT code", "known_error": "In our tests on over 100 crystals, our DFT code's and VASP's mean charges of an element differed by 0.01 e in the median, and by about 0.3 e at most, in perchlorates, where our DFT code's match a calculation with all the electrons."}, "notes": ["Sites are numbered by element in the order of the structure's list, and are given only where an element's atoms differ by 0.05 e or more.", "A Bader charge is not an oxidation state: in a salt it's usually smaller, and in an alloy it also counts how the atoms share the space.", "Our own script averages the atoms' charges, and gives any maximum of the density on a bond between two like atoms of a non-metal or metalloid to those atoms.", "Electrons between the atoms, as in an electride, count as an atom's unless the density has a maximum there.", "The values leave out spin–orbit coupling.", "The remaining notes are on the crystal's structure and ground state.", "r²SCAN can give a metal moments that are too large, or that the real one lacks, and can choose the wrong order."], "structure": {"cell": {"a": 5.295, "b": 5.724, "c": 6.396, "alpha": 69.12, "beta": 88.66, "gamma": 76.01}, "sites": [["Ni", "1a", 0, 0, 0], ["Ni", "1a", 0.0466, 0.6881, 0.458], ["Ni", "1a", 0.1113, 0.4193, 0.8635], ["Ni", "1a", 0.1857, 0.1284, 0.3008], ["Ni", "1a", 0.3893, 0.2533, 0.6005], ["Ni", "1a", 0.5334, 0.7021, 0.4555], ["Ni", "1a", 0.755, 0.8555, 0.7308], ["Ni", "1a", 0.911, 0.2794, 0.5839], ["Pt", "1a", 0.3261, 0.5694, 0.165], ["Pt", "1a", 0.623, 0.4125, 0.8594], ["Pt", "1a", 0.6992, 0.1141, 0.3181], ["Pt", "1a", 0.8289, 0.5813, 0.1569], ["Ge", "1a", 0.2283, 0.8483, 0.7033], ["Ge", "1a", 0.4716, 0.0041, 0.0253]], "relaxed_in": "r²SCAN", "starting_structure": "a calculated one from the Alexandria database"}, "values": {"mean_charges_e": {"Ni": 0.16, "Pt": -0.51, "Ge": 0.37}, "charges_of_unlike_sites_e": {"Ni1": 0.17, "Ni2": 0.14, "Ni3": 0.16, "Ni4": 0.15, "Ni5": 0.15, "Ni6": 0.21, "Ni7": 0.15, "Ni8": 0.17, "Pt1": -0.46, "Pt2": -0.58, "Pt3": -0.54, "Pt4": -0.48, "Ge1": 0.25, "Ge2": 0.49}, "mean_basin_volumes_Å3": {"Ni": 10.6, "Pt": 16.4, "Ge": 12.5}}, "ground_state": {"method": "r²SCAN", "program": "our DFT code", "energy_above_hull_meV_per_atom": 86, "magnetic_order": "ferromagnetic"}, "run_times": {"this_property": ["Our DFT code, r²SCAN single point with Bader charges (14 atoms, 576 k-points, spin-polarised): 23 min on 16 vCPUs (Intel Xeon)."]}}